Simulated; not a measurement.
{"formula": "Y3CuSiS7", "space_group": "P6_3", "property": "surface energy and band edges", "of": {"face": "(1 0 -1 1)", "terminations": ["S (out of YS), with S (out of YS3) at 0.40 Å and Y at 0.67 Å beneath it as cut", "YS2 (out of YS3), with S at 0.33 Å, Y (out of YS) at 0.45 Å and Cu at 1.27 Å beneath it as cut"]}, "method": {"name": "r²SCAN on a slab", "program": "dft"}, "notes": ["The cut isn't flat, but goes round some atoms.", "The cut breaks 15.7 Y–S (2.79 to 3.14 Å), 1.0 Cu–Cu (2.85 Å) and 1.0 Si–S (2.13 Å) bonds per nm², for the two new faces together.", "The Cu–Cu pairs were taken for bonds by their distances alone. Here those atoms are at most weakly bonded to each other, so those pairs are better read as contacts.", "The slab's two sides differ, so its energy and stress are their means, and any pair of numbers is in the order of the terminations.", "The slab is bare and stoichiometric. A learned potential (PET-OMat) chose its cut.", "The remaining notes are on the crystal's structure and ground state.", "r²SCAN puts Cu's and Ag's filled d levels too high, so such a compound's gap is typically 0.6 to 1.1 eV too narrow, and can close."], "caution": "Some of these results are doubtful; see the notes after them.", "values": {"mean_surface_energy_J_per_m2": null, "ionisation_energy_eV": null, "electron_affinity_eV": null}, "structure": {"cell": {"a": 9.887, "c": 5.704}, "sites": [["Y", "6c", 0.1291, 0.3574, 0], ["Cu", "2a", 0, 0, 0.4558], ["Si", "2b", "1/3", "2/3", 0.5892], ["S", "2b", "1/3", "2/3", 0.2209], ["S", "6c", 0.0941, 0.2565, 0.4713], ["S", "6c", 0.1072, 0.5835, 0.7375]], "relaxed_in": "r²SCAN", "starting_structure": "a calculated one from the Materials Project", "slab": {"atoms": 120, "thickness_A": 23.7, "surface_cell": {"a": 9.89, "b": 11.41, "gamma": 64.3}}}, "ground_state": {"method": "r²SCAN", "program": "dft", "energy_above_hull_meV_per_atom": 0, "magnetic_order": "none"}, "notes_on_the_results": {"notes": ["As cut, the slab has an electric field inside, from a polar cut or from charge that passes between its sides, and it wasn't relaxed. Another termination of this face needn't have one. Such a field tilts a slab's levels, and makes its energy depend on its thickness. So its figures are unreliable, and none is given as a value."], "on_the_method": {"known_error": "None applies, since it gives no value."}}, "run_times": {"this_property": ["The learned potential PET-OMat, first guess at the structure, which DFT may not use (24 atoms): 12 s on 4 vCPUs (Intel Xeon).", "The learned potential PET-OMat, screening and relaxations of candidate slabs, 5 runs (at most 128 atoms): from 64 s (1 face) to 5.1 min (13 faces) on 16 vCPUs (Intel Xeon), summing to 11 min.", "r²SCAN relaxation in a fixed cell, 6 runs (cell with vacuum): from 26 s (48 atoms, 6 k-points, 5 steps) to 1.9 min (120 atoms, 3 k-points, 6 steps) on 16 vCPUs (AMD EPYC), summing to 6.4 min.", "r²SCAN single point, 23 runs: from 20 s (72 atoms, 3 k-points, cell with vacuum) to 8.6 min (120 atoms, 30 k-points, cell with vacuum) on 16 vCPUs (AMD EPYC), summing to 48 min.", "r²SCAN single point, 5 runs (24 atoms): from 23 s to 45 s (both of those: 36 k-points) on 4 vCPUs (AMD EPYC), summing to 2.8 min.", "r²SCAN single point with band energies, 3 runs (bands at 18 k-points, cell with vacuum): from 1.9 min (72 atoms, 12 k-points) to 6.3 min (120 atoms, 8 k-points) on 16 vCPUs (AMD EPYC), summing to 12 min.", "r²SCAN single point with band energies (24 atoms, 36 k-points, bands at 1 k-point): 26 s on 4 vCPUs (AMD EPYC).", "HSE06 single point with band energies (24 atoms, 36 k-points, bands at 2 k-points): 61 s on 16 vCPUs (AMD EPYC).", "HSE06 single point, 3 runs (cell with vacuum): from 22 min (48 atoms, 6 k-points) to 37 min (72 atoms, 3 k-points) on 16 vCPUs (AMD EPYC), summing to 88 min.", "Together these used 45 vCPU-hours.", "These runs were for 9 cuts of its faces together."]}}